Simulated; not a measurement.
{"step": "Ru(dmbd)(CO)3* → Ru(CO)3* + dmbd*", "covered_by": "O*, 8 in the cell, or 5.0 a nm²", "abbreviations": {"dmbd": "2,3-dimethylbutadiene, C6H10"}, "face": "Ru(0001)", "about": "Part of a network of reactions for the thermal atomic layer deposition of Ru on itself. The slab was cut from the crystal at rev-vdW-DF2's lattice (a = 2.711, c = 4.276 Å), and is 6.4 Å thick, with its lowest 50% of atoms held. In rev-vdW-DF2's tests of this slab with Cl, CO and an adatom, a finer k-mesh than the energies' moved an energy of adsorption by up to 0.01 eV (0.5%), a wider cell (where the site was the same) by 0.01 eV (0.6%), and more held layers by 0.07 eV (3.3%), where the percentages are of those energies' mean size.", "method": "Plane-wave PAW DFT in our DFT code. rev-vdW-DF2 made the structures and vibrations, from starts that learned potentials proposed, and r²SCAN+rVV10, optB88-vdW and RPBE are single points on those structures. optB88-vdW is close kin to rev-vdW-DF2, so their agreement shows little. RPBE has no dispersion, so it binds large fragments too weakly, to the slab and to each other. A star marks what is adsorbed. Energies are electronic, with no zero-point energy unless they say so. PET-MAD ran with D3 dispersion. The slab is Ru100, with its lowest 50 atoms held, in a cell of 1.59 nm² by 25 Å, with a dipole correction. Its k-mesh is 2×2 shifted for structures and 3×3 shifted for energies, which are extrapolated from a Gaussian smearing of 0.2 eV. Each energy had a search for lower electronic states. rev-vdW-DF2's also tested for a magnet, and the other methods have spin only where it found one. In a bond or a structure the slab's atoms are marked (s) and the layer's (l), and z is from the slab's highest atom under the layer alone. Atoms count as bonded within 1.22 times the sum of their covalent radii plus 0.1 Å, and hollows of different stacking aren't told apart. Wavenumbers are with the slab held still, so by the reduced mass the stretch of a bond to one of its atoms is too low, by up to about half where that atom is much the lighter. The layer is held still too, so the stretch of a heavy atom's bond to one of its light atoms can be several times too low. The layer's copies are spectators, and whatever the equation names is added to them. Every structure has that same count, which stay whole on the slab but are arranged anew, and its energy is taken against the layer alone, as its own search arranged it, which needn't be the lowest way. What is added can squeeze the spectators into the rest of a small cell, which can cost more than on a wide face at this coverage. Only a metal atom that is added, bare or in a complex, may bond to spectators, and not if one of its ligands is their like. Any other bond to one counts as another species, and so as another step. Whether such a layer would form, or last at a process's temperature, isn't tested here. Each reactant and product is at its lowest found, in a cell of its own with the whole layer. But Ru(dmbd)(CO)3* was sought by landing the free molecule, so a lower form may lie behind a barrier. A path may pass through such a form, and the values still count from the given one.", "the_layer_alone_in_rev-vdW-DF2": {"copies_by_their_bonds": {"O to 3 Ru": 8}}, "search": "The learned potential PET-MAD began 64 scans, tried tops in 128 further arrangements of the spectators, and refined the lowest. DFT tried 1 of its lowest paths, and a lower one may exist. Moves between sites, of the spectators too, are taken to be faster than the step.", "known_errors": ["Against 15 barriers of small molecules on Ru, Rh, Ir and NiAl, derived from measurements (three are those of functionals that match molecular beams, one of them RPBE), the mean absolute error was 0.41 eV (46% of the mean size) in rev-vdW-DF2, 0.50 (55%) in r²SCAN+rVV10, 0.35 (39%) in optB88-vdW and 0.16 (18%) in RPBE. On average rev-vdW-DF2 put the 7 from the gas 0.56 eV (77%) too low, the 5 splittings on the surface 0.29 eV (31%) too low and the 3 recombinations 0.28 eV (22%) too high. In rev-vdW-DF2, 29 differences between them of over 0.2 eV (0.87 on average) were 58% off, and 86% had the right sign. So rev-vdW-DF2 missed our pass mark (0.2 eV and 25%, with differences under 50% off and 85% right in sign). RPBE met it. Trends between faces are barely tested. No measured case had a halogen, a precursor or a large ligand, or was on Mo or a silicide.", "In all 26 whole reactions that were checked against tabulated enthalpies (of metal halides, carbonyls and RuO₄), all four methods put the way from the gaseous precursor to the film too far uphill, by a mean 1.6 to 1.9 eV a molecule (47% to 57% of the mean size). Their spread doesn't show this error, and how it's shared among the steps is unknown.", "That check is of clean faces. Among spectators only two values were checked, water's binding among O on Ru and CO's barrier to burning among O on Rh (with 0.44 of a layer, against the measured 0.5), and the mean absolute error was 0.18 eV (20% of the mean size) in rev-vdW-DF2, 0.33 (37%) in r²SCAN+rVV10, 0.18 (21%) in optB88-vdW and 0.27 (30%) in RPBE. These are too few for a pass.", "A lower arrangement may exist. A fragment that is no step's reactant has seldom had such a start.", "It found one for 1 of the 2 that had none.", "In 14 random cases with no spin in the narrower cells, VASP's r²SCAN+rVV10 gave the saddles' heights over their two ends within 0.008 eV of this program's on average (1.0% of their mean size), and 0.04 eV at worst."], "outcome": "On the lowest proposed path DFT couldn't converge this step's saddle, so the barrier is only an estimate, which may be too high or too low. The top is no stationary point: DFT relaxed it with its reacting coordinates held where PET-MAD's path was highest, and with springs on any other bond within the adsorbate that was about to part. Its distances from the slab were held too, as a first relaxation slid away from that point or was otherwise unsound. ", "entrance": "PET-MAD pressed the molecule through the layer onto the slab and lifted it off in several ways, and DFT relaxed only the highest point of the lowest one or two, with the height of its centre held and springs that keep its bonds from stretching far, which can raise it. A point whose layer then moved by over 0.8 Å is passed over, so the easiest way in may be lower. It lay 3.3 Å from the slab, and at -0.45 eV against the free molecule in rev-vdW-DF2. So no clear barrier over the gas was seen, but the potential may hide one further in.", "in_rev-vdW-DF2": {"apart": {"Ru(dmbd)(CO)3*": "Ru to 3 Ru; C to 3 Ru (×3); O to 1 Ru (×3)"}, "at_the_top": {"bonds_to_the_slab_Å": {"Ru1–Ru(s)": [2.66, 2.75, 2.85], "C2–Ru(s)": [2.17], "C5–Ru(s)": [2.36], "C10–Ru(s)": [2.24], "C11–Ru(s)": [2.22], "C20–Ru(s)": [2.23, 2.38], "C22–Ru(s)": [2.08, 2.3, 2.32], "O23–Ru(s)": [2.18]}, "own_bonds_Å": {"C2–C5": 1.44, "C5–C6": 1.51, "C5–C10": 1.47, "C10–C11": 1.44, "C10–C14": 1.51, "Ru1–C18": 1.93, "C18–O19": 1.16, "Ru1–C20": 1.91, "C20–O21": 1.22, "Ru1–C22": 2.0, "C22–O23": 1.25}, "bader_charge_e": -0.86, "bader_charges_e": {"Ru1": 0.54, "C2": -0.21, "C5": -0.05, "C6": 0.03, "C10": -0.08, "C11": -0.18, "C14": 0.02, "C18": 0.89, "O19": -1.09, "C20": 0.59, "O21": -1.07, "C22": 0.45, "O23": -1.05}, "work_function_eV": {"the_layer_alone": 5.69, "with_it": 5.22}, "wavenumbers_cm-1": "91i 45 71 85 108 111 119 140 155 172 201 215 241 276 297 317 339 350 354 363 383 386 396 404 428 446 450 459 477 500 509 549 563 708 734 767 891 941 958 971 996 1002 1014 1046 1136 1207 1291 1320 1351 1367 1398 1413 1423 1430 1439 1449 1452 1559 1959 2624 2921 2938 2979 2985 3010 3016 3050 3091 3094", "to_the_nearest_spectators_Å": ["H3–O(l) 2.10", "H15–O(l) 2.46", "O21–O(l) 2.49"]}}, "notes": ["The clean face's top is no saddle.", "Past the top further bonds part, to give Ru(CO)2* + dmbd* + CO*, so the path doesn't end at the equation's products."], "doubts": ["Some of these results are doubtful; see the notes after them."], "notes_on_the_results": {"doubts": ["Ru(dmbd)(CO)3* on the clean face has a ligand that touches its Ru only by another atom than the usual C, which is 2.70 Å away.", "In rev-vdW-DF2 1 of 4 starts of Ru(dmbd)(CO)3* on the clean face didn't stay as they were. The lowest of those became Ru(dmbd)(CO)2* + CO*, 0.15 eV above the given state, which may be short-lived."]}, "run_times": ["a search for a fragment's layers with the learned potential PET-MAD (137 atoms): 3,325 s on 16 vCPUs (AMD EPYC).", "anneals by molecular dynamics, and relaxations with a learned potential, and not DFT (108 atoms): 91 s on one shared H100.", "relaxations with a learned potential, and not DFT (108 atoms): 1 s on one shared H100.", "rev-vdW-DF2 relaxation of a slab in our DFT code, 5 runs (108 atoms): 76 to 218 s each on 16 vCPUs (AMD EPYC).", "rev-vdW-DF2 single point on a slab in our DFT code, with a search for lower electronic states, 4 runs (108 to 131 atoms): 48 to 1,532 s each on 16 vCPUs (AMD EPYC).", "a search for a fragment's poses with the learned potential PET-MAD (123 atoms): 978 s on 16 vCPUs (AMD EPYC).", "a search for a step's saddles with the learned potential PET-MAD, 3 runs (123 to 131 atoms): 2,233 to 8,765 s each on 16 vCPUs (AMD EPYC).", "a search for a fragment's poses among spectators with the learned potential PET-MAD (131 atoms): 1,073 s on 16 vCPUs (AMD EPYC).", "rev-vdW-DF2 search for a saddle and its ends in our DFT code, with the learned potential PET-MAD choosing the steps (131 atoms): 13,220 s on 16 vCPUs (AMD EPYC).", "r²SCAN+rVV10 single point on a slab in our DFT code, with a search for lower electronic states, 2 runs (108 to 131 atoms): 403 to 535 s each on 16 vCPUs (AMD EPYC).", "optB88-vdW single point on a slab in our DFT code, with a search for lower electronic states, 2 runs (108 to 131 atoms): 111 to 221 s each on 16 vCPUs (AMD EPYC).", "RPBE single point on a slab in our DFT code, with a search for lower electronic states, 2 runs (108 to 131 atoms): 74 to 179 s each on 16 vCPUs (AMD EPYC).", "rev-vdW-DF2 relaxation of a held top in our DFT code, with the learned potential PET-MAD choosing the steps (131 atoms): 310 s on 16 vCPUs (AMD EPYC).", "rev-vdW-DF2 force constants of an adsorbate by finite differences in our DFT code, 4 runs (131 atoms): 1,669 to 2,486 s each on 16 vCPUs (AMD EPYC)."]}